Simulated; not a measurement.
{"formula": "MnPdPt2", "space_group": "P4/mmm", "property": "magnetic ground state among collinear orders", "method": {"name": "r²SCAN", "program": "dft", "known_error": "On metals of V to Ni other than oxides and halides in our tests, it told rightly whether a magnet has a net moment or is an antiferromagnet in 82 of 96, made strong magnets' net moments 14% too large on average, and gave moments to 13 of 22 that have no magnetic order. Its competing phases and elements may have used any of our builds. Put on one zero, their energies agreed within 0.13 meV per atom in nine of ten, but about one magnetic run in fifty ended in another state."}, "notes": ["The moments are spins alone, and a site's is that within a sphere whose radius is about 0.4 of its atom's shortest bond.", "The values with spin–orbit coupling rest on a further run, with no atom moved and the spins started along c. All the others leave it out.", "Plain r²SCAN's moments in the antiferromagnetic metals that we tested were about right where the measured ones are large, but 1 to 2 μB too high where those are about 2 μB or less. Plain r²SCAN also gives moments, small or large, to many metals that have no magnetic order."], "caution": "Some of these results are doubtful; see the notes after them.", "values": {"magnetic_order": "antiferromagnetic", "kind_of_order_is_decided_in_this_method": true, "net_moment_μB_per_formula_unit": 0.0, "site_moments_μB": {"Mn": [3.94, -3.94]}, "with_spin_orbit": {"sizes_of_spin_moments_μB": {"Mn": 3.93}}, "without_it_on_the_same_k_points": {"sizes_of_spin_moments_μB": {"Mn": 3.95}}, "list_of_orders": [{"order": "the ground state's order (spins opposed in all of the Mn–Mn pairs at 2.79 Å, none at 3.95 Å and all at 7.70 Å)", "energy_meV_per_magnetic_atom": -174}, {"order": "spins opposed in all of the Mn–Mn pairs at 2.79 Å, none at 3.95 Å and none at 7.70 Å", "energy_meV_per_magnetic_atom": -133}, {"order": "spins opposed in 3/4 of the Mn–Mn pairs at 2.79 Å, half at 3.95 Å and all at 7.70 Å", "energy_meV_per_magnetic_atom": -132}, {"order": "spins opposed in half of the Mn–Mn pairs at 2.79 Å, half at 3.95 Å and all at 7.70 Å", "energy_meV_per_magnetic_atom": -99}, {"order": "parallel spins", "energy_meV_per_magnetic_atom": 0}]}, "structure": {"cell": {"a": 2.766, "c": 7.769}, "sites": [["Mn", "1a", 0, 0, 0], ["Pd", "1b", 0, 0, 0.5], ["Pt", "2h", 0.5, 0.5, 0.2377]], "relaxed_in": "r²SCAN", "starting_structure": "a calculated one from the Alexandria database"}, "ground_state": {"method": "r²SCAN", "program": "dft", "energy_above_hull_meV_per_atom": 30}, "notes_on_the_results": {"notes": ["By their coarse meshes of k-points, the list's energies can be several meV off.", "Another structure of this formula, one from Alexandria in space group P4/mmm too but with its atoms arranged differently, lies 30 meV per atom below the crystal.", "Spins are opposed in all of the Mn–Mn pairs at 2.77 Å and in none at 3.91 Å. The spins form alternating (111) layers, 1.9 Å apart.", "This is the lowest state found from nine collinear starts. The list's distances and energies, per Mn, are from rougher runs with fewer k-points, on the structure relaxed from parallel spins. With the two compared states relaxed and with the full k-points, this state lies 180 meV per Mn below parallel spins. The list leaves out further states, from −96 up."]}}